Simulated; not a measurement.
{"formula": "PbCuIrO5", "space_group": "C2/c", "property": "relaxed structure and formation energy", "method": {"name": "r²SCAN", "program": "The DFT code, and the DFT code for spin–orbit coupling, in r²SCAN's locally collinear form", "known_error": "On oxides and halides in our tests, it missed measured formation enthalpies by 0.07 eV per atom and volumes by 1% on average. Its competing phases and elements may have used any of our builds. Put on one zero, their energies agreed within 0.13 meV per atom in nine of ten, but about one magnetic run in fifty ended in another state."}, "notes": ["DFT took every step of the relaxation. No distortion of lower symmetry was looked for, except any that an order of spins or orbitals brings, so the crystal may be unstable against one.", "The values with spin–orbit coupling rest on a further run, with no atom moved and the spins started along c. All the others leave it out. In our tests on four compounds of Pb, formation energies lay 0.12 eV per atom below measured enthalpies on average without the coupling, and 0.03 below with it.", "The hull is built from a list of measured and predicted phases of these elements, in the same method. Most of those were relaxed by a learned potential and then loosely by DFT, which in a few left the potential's cell as it was.", "In our tests the cohesive energies of 22 transition metals missed by 0.4 eV per atom on average, and a compound carries its elements' errors in proportion.", "Without spin–orbit coupling, which lowers free atoms of Tl, Pb, Bi and Po, the cohesive energy is too high.", "A label such as O1 counts that element's sites, in the structure's order.", "The formation energy is relative to fcc Pb, fcc Cu, fcc Ir and O₂ molecules.", "Our list of phases has no other structure of this formula, so none was compared.", "r²SCAN binds monovalent Cu in oxides too weakly against divalent Cu and the metal, by about 0.1 eV for each Cu atom in our test against measurement. So it makes Cu₂O unstable against CuO and Cu, though the real one is stable.", "Without a U, r²SCAN can turn an insulating oxide or halide with moments into a metal.", "The magnetic orders were compared without spin–orbit coupling, which is strong on Ir, and can change which is lowest.", "r²SCAN can give a metal moments that are too large, or that the real one lacks, and can choose the wrong order."], "caution": "Some of these results are doubtful; see the notes after them.", "structure": {"cell": {"a": 7.057, "b": 9.291, "c": 7.23, "beta": 118.26}, "sites": [["Pb", "4e", 0, 0.3262, 0.25], ["Cu", "4e", 0, 0.6893, 0.25], ["Ir", "4a", 0, 0, 0], ["O", "4e", 0, 0.0732, 0.25], ["O", "8f", 0.1012, 0.1978, 0.5984], ["O", "8f", 0.207, 0.4541, 0.8965]], "relaxed_in": "r²SCAN", "before_relaxation": {"source": "a calculated one from the Alexandria database", "space_group": "C2/c", "cell": {"a": 7.03, "b": 9.414, "c": 7.366, "beta": 117.08}, "sites": [["Pb", "4e", 0, 0.3233, 0.25], ["Cu", "4e", 0, 0.6876, 0.25], ["Ir", "4a", 0, 0, 0], ["O", "4e", 0, 0.0699, 0.25], ["O", "8f", 0.0949, 0.1989, 0.5905], ["O", "8f", 0.2056, 0.4551, 0.8997]]}}, "values": {"formation_energy_eV_per_atom": -0.873, "energy_above_hull_meV_per_atom": 80, "cohesive_energy_eV_per_atom": 4.38, "band_gap_eV": 0.0, "states_at_fermi_level_per_eV_per_atom": 0.15, "unenhanced_sommerfeld_coefficient_mJ_per_K2_per_mol_of_atoms": 0.36, "density_g_per_cm3": 8.64, "volume_Å3_per_atom": 13.05, "magnetic_order": "antiferromagnetic", "kind_of_order_is_decided_in_this_method": false, "net_moment_μB_per_formula_unit": 0.0, "formation_energy_with_spin_orbit_eV_per_atom": -0.847, "band_gap_with_spin_orbit_eV": 0.0, "states_at_fermi_level_with_spin_orbit_per_eV_per_atom": 0.17, "dimensions_of_bonding": 3, "is_polar": false, "nearest_neighbours_Å": {"Cu–O": 1.88, "Ir–O": 1.88, "Pb–O": 2.35}, "neighbours": {"Pb": "7 O at 2.35 to 2.56 Å", "Cu": "4 O (2 at 1.88 and 2 at 1.89 Å) [CuO₄ tetrahedron, angles 90 to 118°]", "Ir": "6 O (2 at 1.88, 2 at 1.93 and 2 at 1.98 Å) [IrO₆ octahedron, angles 81 to 99°]", "O1": "2 Ir at 1.93 Å (139° apart) and 1 Pb at 2.35 Å", "O2": "1 Cu at 1.88 Å, 1 Ir at 1.98 Å (Cu–O–Ir 124°) and 2 Pb at 2.50 and 2.56 Å", "O3": "1 Ir at 1.88 Å, 1 Cu at 1.89 Å (Ir–O–Cu 143°) and 1 Pb at 2.44 Å"}, "shortest_distances_of_other_pairs_Å": {"Pb–Cu": 3.37, "Cu–Ir": 3.41, "Pb–Ir": 3.51, "Ir–Ir": 3.62, "Cu–Cu": 3.84, "Pb–Pb": 3.93}, "lowest_mixture_of_other_formulas": [{"formula": "Pb2Ir2O7", "space_group": "Fd-3m", "share_of_atoms": 0.688, "formation_energy_eV_per_atom": -1.102, "structure_is_from": "the Materials Project"}, {"formula": "Cu3O4", "space_group": "P2_1/c", "share_of_atoms": 0.292, "formation_energy_eV_per_atom": -0.668, "structure_is_by_analogy": true}, {"formula": "O2", "space_group": "C2/m", "share_of_atoms": 0.021, "formation_energy_eV_per_atom": -0.028, "structure_is_from": "the Materials Project"}], "energy_above_that_mixture_meV_per_atom": 80, "lower_form_from_a_second_start": {"space_group": "P-1", "cell": {"a": 5.408, "b": 5.781, "c": 7.202, "alpha": 106.25, "beta": 96.62, "gamma": 111.37}, "sites": [["Pb", "2i", 0.337, 0.677, 0.208], ["Cu", "2i", 0.3448, 0.6951, 0.7293], ["Ir", "1a", 0, 0, 0], ["Ir", "1b", 0, 0, 0.5], ["O", "2i", 0.0856, 0.6961, 0.8906], ["O", "2i", 0.0903, 0.9475, 0.2456], ["O", "2i", 0.2486, 0.8339, 0.545], ["O", "2i", 0.3105, 0.3356, 0.5991], ["O", "2i", 0.3793, 0.2602, 0.051]]}}, "notes_on_the_results": {"notes": ["The states at the Fermi level are averaged over about 0.1 eV. Its bands overlap so little that this average may be what gives it most of them, so they and the Sommerfeld coefficient are only rough.", "A second start reached a lower form with another magnetic state, so the kind of order isn't decided.", "Through its 7 O, Pb shares edges with 2 Pb, 1 Cu and 4 Ir, and corners with 4 Cu. Through its 4 O, Cu shares an edge with 1 Pb, and corners with 4 Pb and 4 Ir. Through its 6 O, Ir shares edges with 4 Pb, and corners with 4 Cu and 2 Ir (Ir–O–Ir 139°).", "Started from a learned potential's guess instead, DFT relaxes the crystal into another form, with space group P-1 and 12.20 Å³ per atom, which is 19 meV per atom lower, and which the energy above the hull doesn't count. That form is ferromagnetic, with moments of up to 0.53 μB within atomic spheres.", "Neighbours in that form: Pb has 8 O at 2.26 to 2.80 Å. Cu has 4 O at 1.85 to 1.95 Å [CuO₄, with angles of 90 to 147°]. Ir1 and Ir2 have 6 O at 1.92 to 1.97 Å [IrO₆ octahedron, angles 83 to 97°]. O1, O3 and O5 have 1 Cu at 1.85 to 1.93 Å, 1 Ir at 1.96 to 1.97 Å (Cu–O–Ir 120 to 138°) and 2 Pb at 2.36 to 2.80 Å. O2 has 2 Ir at 1.92 Å (140° apart) and 1 Pb at 2.38 Å. O4 has 1 Ir at 1.92 Å, 1 Cu at 1.95 Å (Ir–O–Cu 132°) and 1 Pb at 2.26 Å. The shortest Pb–Cu distance is 3.27 Å, Cu–Ir 3.38 Å, Pb–Ir 3.43 Å, Ir–Ir 3.60 Å and Pb–Pb 3.88 Å.", "The other values and the later notes are of the crystal, and not of that form.", "It has no gap, as the valence and conduction bands overlap, by at least 0.09 eV.", "With spin–orbit coupling it has no gap, as the valence and conduction bands overlap by at least 0.13 eV. Without it there is none, as they overlap by at least 0.09 eV. The two overlaps come from different k-points, so a change in them needn't all be the coupling's.", "The spins' common axis was held where it started, and another may be lower in energy.", "With spin–orbit coupling, Ir's spin density can point many ways within each atom, and r²SCAN has no unique form for that. The run with it takes the locally collinear form, which follows the spin's direction at each point. The gap and Ir's spin can depend strongly on that choice, and on the code. The projected form, which is the DFT code's default and takes only the spin along one axis, tends to give narrower gaps, and the multicollinear form wider ones. None is known to be the most accurate. We haven't tested this form's energies or densities of states against another code."]}, "run_times": {"relaxation_and_ground_state": ["The learned potential PET-MAD, first guess at the structure, which DFT may not use (16 atoms): 12 s on 4 vCPUs (Intel Xeon).", "r²SCAN single point, 4 runs (16 atoms): from 22 s (144 k-points, light settings) to 40 s (45 k-points, spin-polarised) on 4 vCPUs (Intel Xeon), summing to 2.0 min.", "r²SCAN single point, 30 runs (spin-polarised): from 6 s (16 atoms, 180 k-points, light settings) to 2.1 min (32 atoms, 252 k-points) on 16 vCPUs, summing to 19 min.", "r²SCAN relaxation, 8 runs (spin-polarised): from 15 s (16 atoms, 175 k-points, 2 steps) to 2.7 min (32 atoms, 105 k-points, 6 steps) on 16 vCPUs, summing to 11 min.", "r²SCAN single point with band energies, 3 runs (32 atoms, 252 k-points, spin-polarised): from 3.7 min (bands at 67 k-points) to 8.8 min (bands at 322 k-points) on 16 vCPUs (Intel Xeon), summing to 17 min.", "r²SCAN single point with band energies (32 atoms, 48 k-points, bands at 16 k-points, with the density of states on a finer mesh, spin-polarised): 62 s on 16 vCPUs (Intel Xeon).", "r²SCAN+SOC single point with band energies (32 atoms, 48 k-points, bands at 16 k-points, with a search for the band edges over many further k-points, with the density of states on a finer mesh): 19 min on 16 vCPUs (Intel Xeon).", "Together these used 18 vCPU-hours."]}}